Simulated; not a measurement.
{"fragment": "cyclo[CH(SiCl3)CHCHCHCH]", "formula": "SiC5H5Cl3", "face": "NiSi(010)", "about": "Part of a network of reactions for the thermal atomic layer deposition of NiSi on itself. The slab was cut from the crystal at rev-vdW-DF2's lattice (a = 5.156, b = 3.364, c = 5.600 Å), and is 6.7 Å thick, with its lowest 40% of atoms held and Ni and Si outermost. In rev-vdW-DF2 its surface energy is 16% above that of the lowest face that was tried, (111), at chemical potentials midway between those of the film's equilibria with its two neighbouring solids. In rev-vdW-DF2's tests of this slab with Cl, CO and an adatom, a finer k-mesh than the energies' moved an energy of adsorption by up to 0.01 eV (0.9%), a wider cell (where the site was the same) by 0.05 eV (3.9%), and more held layers by 0.03 eV (2.3%), where the percentages are of those energies' mean size. Large adsorbates in the wide cell also shift the top atoms sideways, by up to 0.5 Å, which those tests don't cover. ", "method": "Plane-wave PAW DFT. rev-vdW-DF2 made the structures and vibrations, from starts that learned potentials proposed, and r²SCAN+rVV10, optB88-vdW and RPBE are single points on those structures. optB88-vdW is close kin to rev-vdW-DF2, so their agreement shows little, and RPBE has no dispersion, so it binds large fragments too weakly. A star marks what is adsorbed. Each fragment is alone in its cell on a clean face, where a film that grows is crowded and rough. Energies are electronic, with no zero-point energy unless they say so. The slab is Ni40Si40, with its lowest 32 atoms held, in a cell of 1.16 nm² by 25 Å, with a dipole correction. Its k-mesh is 2×2 shifted for structures and 3×3 shifted for energies, which are extrapolated from a Gaussian smearing of 0.2 eV. Each energy had a search for lower electronic states. rev-vdW-DF2's also tested for a magnet, and the other methods have spin only where it found one. Free molecules and solids were relaxed in rev-vdW-DF2 too, in cells and meshes of their own, and each method has one cutoff for them and the slab. Atoms count as bonded within 1.22 times the sum of their covalent radii plus 0.1 Å, and hollows of different stacking aren't told apart. Wavenumbers are with the slab held still, so by the reduced mass the stretch of a bond to one of its atoms is too low, by up to about half where that atom is much the lighter.", "search": "The learned potential PET-MAD relaxed 112 starts, which were made by bringing the free molecule down onto the face, so a form that lies behind a barrier isn't among them. It then tried 96 changes to the lowest. Another learned potential relaxed 144 more starts. DFT relaxed 4 of the proposed structures.", "known_errors": ["Against 9 binding energies of H, O and small molecules on Ru, Rh and Ir, derived from measurements, the mean absolute error was 0.33 eV (29% of the mean size) in rev-vdW-DF2, 0.49 (43%) in r²SCAN+rVV10, 0.33 (29%) in optB88-vdW and 0.29 (25%) in RPBE. In rev-vdW-DF2, all of them were too strong. RPBE's error is mostly that of NH₃ and two alkanes, which it binds too weakly or not at all. In rev-vdW-DF2, 7 differences between them of over 0.2 eV (0.61 on average) were 25% off, and 100% had the right sign. So rev-vdW-DF2 missed our pass mark (0.2 eV and 25%, with differences under 50% off and 85% right in sign). Trends between faces are barely tested. No measured case had a halogen, a precursor or a large ligand, or was on Mo or a compound.", "A random 75 early fragments were searched again, about three times as hard and from another seed. In rev-vdW-DF2 that found a state over 0.1 eV lower (3% of a mean formation energy) in 6 of them, by at most 0.8 eV. The larger ones among them had had about 50 to 65 starts on PET-MAD, where later ones have 112."], "adsorption_energy_eV": {"reaction": "cyclo[CH(SiCl3)CHCHCHCH](g) → cyclo[CH(SiCl3)CHCHCHCH]*", "rev-vdW-DF2": -2.29, "r²SCAN+rVV10": -2.69, "optB88-vdW": -2.28, "RPBE": -0.78, "range": "1.91 eV, 95% of their mean size (0.41 eV without RPBE)", "signs": "agree"}, "formation_energy_eV": {"reaction": "3 HCl(g) + SiH4(g) + 5 CH4(g) → cyclo[CH(SiCl3)CHCHCHCH]* + 11 H2(g)", "rev-vdW-DF2": 1.14, "r²SCAN+rVV10": 1.39, "optB88-vdW": 1.04, "RPBE": 3.74, "range": "2.70 eV, 148% of their mean size (0.35 eV without RPBE)", "signs": "agree"}, "desorption": {"about": "Whole, by detailed balance with an ideal gas, assuming that every collision sticks with no barrier, on 15 sites a nm². It may react sooner. The adsorbate's atoms vibrate harmonically on a rigid slab, with imaginary modes and those under 50 cm⁻¹ raised to that, which understates the entropy of what is loosely bound.", "°C": [200, 300, 400], "rev-vdW-DF2_zero_point_change_on_adsorbing_eV": 0.02, "free_energy_of_adsorption_at_10_Pa_eV": {"rev-vdW-DF2": [-0.77, -0.45, -0.14], "r²SCAN+rVV10": [-1.16, -0.85, -0.53], "optB88-vdW": [-0.75, -0.44, -0.12], "RPBE": [0.75, 1.07, 1.38]}, "log10_rate_constant_per_s": {"rev-vdW-DF2": [-4.4, -0.3, 2.6], "r²SCAN+rVV10": [-8.6, -3.7, -0.3], "optB88-vdW": [-4.2, -0.1, 2.8], "RPBE": [11.8, 13.1, 14.0], "range": [20.4, 16.8, 14.3], "range_without_RPBE": [4.4, 3.6, 3.1]}}, "in_rev-vdW-DF2": {"bonded": "C to 1 Si (×2); C to 1 Ni (×2)", "bonds_to_the_slab_Å": {"C7–Si(s)": [1.92], "C9–Ni(s)": [2.18], "C11–Ni(s)": [2.3], "C13–Si(s)": [1.95]}, "own_bonds_Å": {"Cl1–Si2": 2.05, "Si2–Cl3": 2.05, "Si2–Cl4": 2.06, "Si2–C5": 1.87, "C5–C7": 1.53, "C7–C9": 1.52, "C9–C11": 1.39, "C5–C13": 1.56, "C11–C13": 1.51}, "bader_charge_e": -1.26, "bader_charges_e": {"Cl1": -0.73, "Si2": 2.79, "Cl3": -0.74, "Cl4": -0.74, "C5": -0.68, "C7": -0.59, "C9": -0.13, "C11": -0.09, "C13": -0.58}, "work_function_eV": {"clean": 5.01, "with_it": 4.9}, "d_band_centre_of_the_bonded_atoms_when_clean_eV": -1.77, "largest_move_of_a_slab_atom_Å": 0.22, "wavenumbers_cm-1": "18 20 29 89 90 98 159 164 180 209 274 279 297 394 442 560 566 579 645 705 727 739 762 834 888 909 935 981 1022 1068 1074 1137 1170 1193 1233 1276 1436 2734 2930 2997 3091 3111", "poses_and_their_eV_above_it_on_the_structures_mesh": [["C to 1 Si (×2); C to 1 Ni (×2)", 0.0], ["C to 1 Si (×2); C to 1 Ni (×2)", 0.04], ["C to 1 Si (×2); C to 1 Ni (×2)", 0.16], ["C to 1 Si (×2)", 0.4]], "structure_Å": "Cl1 0.00 0.00 5.35; Si2 -1.37 -0.66 3.97; Cl3 -1.75 -2.65 4.31; Cl4 -3.10 0.42 4.18; C5 -0.76 -0.46 2.21; H6 -1.62 -0.85 1.61; C7 0.53 -1.22 1.89; H8 0.68 -2.17 2.41; C9 1.63 -0.18 2.09; H10 2.61 -0.42 2.51; C11 1.08 1.09 1.98; H12 1.59 2.01 2.27; C13 -0.42 1.02 1.84; H14 -0.91 1.76 2.50; Si(s) 0.88 -1.33 0.00; Ni(s) 2.32 0.49 0.13; Si(s) -1.19 1.38 0.08"}, "run_times": ["a search for a fragment's poses with the learned potential PET-MAD (94 atoms): 811 s on 16 vCPUs (AMD EPYC).", "relaxations with a learned potential, and not DFT (94 atoms): 36 s on one shared H100.", "rev-vdW-DF2 relaxation of a slab, 5 runs (80 to 94 atoms): 40 to 1,297 s each on 16 vCPUs (AMD EPYC, Intel Xeon).", "rev-vdW-DF2 single point on a slab, with a search for lower electronic states, 3 runs (80 to 94 atoms): 38 to 545 s each on 16 vCPUs (AMD EPYC, Intel Xeon).", "r²SCAN+rVV10 single point on a slab, with a search for lower electronic states, 2 runs (80 to 94 atoms): 183 to 477 s each on 16 vCPUs (AMD EPYC, Intel Xeon).", "optB88-vdW single point on a slab, with a search for lower electronic states, 2 runs (80 to 94 atoms): 35 to 77 s each on 16 vCPUs (AMD EPYC, Intel Xeon).", "RPBE single point on a slab, with a search for lower electronic states, 2 runs (80 to 94 atoms): 28 to 55 s each on 16 vCPUs (AMD EPYC).", "rev-vdW-DF2 force constants of an adsorbate by finite differences in the DFT code, 3 runs (94 atoms): 646 to 990 s each on 16 vCPUs (Intel Xeon)."]}